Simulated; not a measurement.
{"formula": "C12H19O4P", "space_group": "P2_1", "property": "effective masses", "method": {"name": "r²SCAN+rVV10 without spin–orbit coupling or phonons, as the bare bands' conductivity masses, averaged over each edge's carriers at 300 K", "program": "The DFT code and BoltzTraP2 26.3.1"}, "notes": ["A carrier's mass is the harmonic mean over directions.", "The distance to the next band is the least at one k-point, among the states within 0.1 eV of the edge.", "A density-of-states mass gives the effective density of states at 300 K, and can lie under the conductivity mass where a band isn't parabolic.", "Values are capped at 50 mₑ. A heavier mass is only rough, and the interpolation's noise can make it far too light.", "Coordinates of k are in the reciprocal axes of the conventional cell.", "The remaining notes are on the crystal's structure and ground state.", "In a crystal of molecules, the gap in r²SCAN+rVV10 was typically 35 to 45% narrower than by G₀W₀ in our tests."], "caution": "The crystal's structure or ground state is in some doubt; see the notes after the results.", "structure": {"cell": {"a": 9.753, "b": 6.434, "c": 10.409, "beta": 99.71}, "sites": [["C", "2a", 0.0391, 0, 0.1771], ["C", "2a", 0.0166, 0.2782, 0.8399], ["C", "2a", 0.0666, 0.2836, 0.6089], ["C", "2a", 0.1017, 0.2159, 0.7374], ["C", "2a", 0.1026, 0.6235, 0.1589], ["C", "2a", 0.1432, 0.2232, 0.5144], ["C", "2a", 0.2154, 0.0817, 0.7654], ["C", "2a", 0.253, 0.0851, 0.5455], ["C", "2a", 0.2905, 0.0079, 0.6719], ["C", "2a", 0.3444, 0.6362, 0.6407], ["C", "2a", 0.4011, 0.842, 0.7011], ["C", "2a", 0.4635, 0.4023, 0.3446], ["H", "2a", 0.0202, 0.8887, 0.4174], ["H", "2a", 0.1199, 0.0149, 0.263], ["H", "2a", 0.086, 0.0429, 0.0929], ["H", "2a", 0.0839, 0.2708, 0.9346], ["H", "2a", 0.0437, 0.6112, 0.8144], ["H", "2a", 0.0641, 0.4647, 0.1419], ["H", "2a", 0.1159, 0.2834, 0.4161], ["H", "2a", 0.1615, 0.6634, 0.0819], ["H", "2a", 0.1736, 0.6267, 0.2522], ["H", "2a", 0.2517, 0.5882, 0.6787], ["H", "2a", 0.3104, 0.0338, 0.4706], ["H", "2a", 0.3158, 0.6495, 0.5348], ["H", "2a", 0.3872, 0.4446, 0.0429], ["H", "2a", 0.3821, 0.2894, 0.3093], ["H", "2a", 0.4254, 0.8347, 0.1035], ["H", "2a", 0.4277, 0.5556, 0.3083], ["H", "2a", 0.423, 0.8188, 0.8062], ["H", "2a", 0.4222, 0.5133, 0.6622], ["H", "2a", 0.4762, 0.405, 0.4508], ["P", "2a", 0.372, 0.113, 0.9938], ["O", "2a", 0.251, 0.0081, 0.8949], ["O", "2a", 0.3174, 0.3271, 0.0291], ["O", "2a", 0.3823, 0.9735, 0.1164], ["O", "2a", 0.4936, 0.628, 0.0586]], "relaxed_in": "r²SCAN+rVV10", "starting_structure": "a measured one from the Crystallography Open Database"}, "values": {"electron_mass_mₑ": 7.0, "electron_masses_by_direction_mₑ": {"at 3° from a": 4.8, "along b": 6.0, "at 3° from the normal to the ab plane": 20}, "electron_density_of_states_mass_mₑ": 4.9, "effective_density_of_conduction_states_at_300_K_per_cm3": 2.8e+20, "conduction_bottom_at": "Γ", "distance_to_the_next_conduction_band_eV": 0.06, "hole_mass_mₑ": 35, "hole_masses_by_direction_mₑ": {"along b": 13, "along a": "over 50", "normal to the ab plane": "over 50"}, "hole_density_of_states_mass_mₑ": 14, "effective_density_of_valence_states_at_300_K_per_cm3": 1.4e+21, "valence_top_at": "zone-boundary point k = (0.5, 0, 0)", "distance_to_the_next_valence_band_eV": 0.0}, "ground_state": {"method": "r²SCAN+rVV10", "program": "dft", "energy_above_hull_meV_per_atom": 85, "magnetic_order": "none"}, "notes_on_the_results": {"notes": ["Holes, whose edge lies at the zone-boundary point k = (0.5, 0, 0): 13.3 mₑ along b, 100 along a and 1500 normal to the ab plane, with a harmonic mean of 35.0. Their density-of-states mass, with all bands and valleys, is 14.4 mₑ. At the edge's own wavevector, the next band lies 0.12 eV lower. Among the states within 0.1 eV of the edge, that vertical distance falls to zero.", "The remaining notes are on the crystal's structure and ground state.", "The crystal's relaxation moved far from the starting structure.", "Its volume ends 9% smaller and its cell's c ends 7% shorter than in the measured structure from which it began. The calculation leaves out thermal and zero-point expansion."], "on_the_method": {"known_error": "We have no test on crystals of molecules or on bands as narrow as its electrons' and holes', whose masses depend strongly on the functional, and whose real carriers often hop as small polarons."}}, "run_times": {"this_property": ["r²SCAN+rVV10 single point with band energies, 4 runs (72 atoms, 18 k-points): from 39 s (bands at 28 k-points) to 3.9 min (bands at 320 k-points) on 16 vCPUs (Intel Xeon), summing to 9.5 min.", "BoltzTraP2, band interpolation and Boltzmann transport (72 atoms, 8 bands, 129 irreducible k-points): 4 s on 4 vCPUs (AMD EPYC).", "Together these used 2.5 vCPU-hours."]}}